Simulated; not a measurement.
{"formula": "Al2GeO5", "space_group": "P-1", "property": "point defect", "of": {"defect": "Al on Ge's site", "site": ["Ge", "2i", 0.309, 0.2944, 0.6679]}, "method": {"name": "HSE06 supercell at one k-point, with the atoms held where r²SCAN left them after a search in PBEsol, and corrected for its size", "program": "VASP 6.6.1, with our DFT code for the band gap and the permittivities, and pydefect 0.10.1 for the correction", "known_error": "This sort of defect wasn't checked systematically, but donors' levels deeper than 0.1 eV were 0.3 eV from measured ones on average, and anion vacancies' 0.5 eV; it binds localised holes less deeply than our study in r²SCAN, by up to 2 eV in the widest gaps."}, "notes": ["Charges from +1 to −1 were calculated, in a supercell of 96 atoms whose images lie 9.8 Å apart. There, at one mean-value k-point, away from Γ, VASP relaxed eleven defect structures with PBEsol, and then, with r²SCAN, the best at each charge that the defect held. A relaxation stops, often at its first step in the second functional, once it is predicted to gain under 4 meV more in the first or 8 meV in the second, and that gain is counted. One that runs out of steps may have up to 50 meV left. The size correction (after Kumagai and Oba) uses a static permittivity of 8.0 to 9.1 by axis. Of two sites it is on the one that is lowest at a charge of −1, by 0.02 eV in PBEsol. Its other charges were started only there, and on another site its levels may differ.", "Only the nearest neighbours are listed, so longer bonds may be left out.", "The remaining notes are on the crystal's structure and ground state.", "The gap in r²SCAN is typically 20 to 30% too narrow, by our tests."], "caution": "Some of these results are doubtful; see the notes after them.", "values": {"host_band_gap_eV": 6.04, "stable_charges": [0, -1], "further_charges_may_be_stable": true, "transition_levels": [{"charges": "0/-1", "above_valence_band_eV": 0.98, "below_conduction_band_eV": 5.06}]}, "structure": {"cell": {"a": 5.641, "b": 7.262, "c": 8.03, "alpha": 73.91, "beta": 89.86, "gamma": 78.86}, "sites": [["Al", "2i", 0.0446, 0.3177, 0.2971], ["Al", "2i", 0.1409, 0.9025, 0.3898], ["Al", "2i", 0.3392, 0.1078, 0.0885], ["Al", "2i", 0.4484, 0.7083, 0.6974], ["Ge", "2i", 0.2059, 0.7015, 0.066], ["Ge", "2i", 0.309, 0.2944, 0.6679], ["O", "2i", 0.048, 0.2918, 0.0597], ["O", "2i", 0.0583, 0.2833, 0.5475], ["O", "2i", 0.1367, 0.8826, 0.631], ["O", "2i", 0.1639, 0.8989, 0.159], ["O", "2i", 0.2519, 0.5117, 0.7326], ["O", "2i", 0.258, 0.4882, 0.2438], ["O", "2i", 0.3215, 0.1185, 0.3183], ["O", "2i", 0.3732, 0.1029, 0.8625], ["O", "2i", 0.4425, 0.7256, 0.4607], ["O", "2i", 0.4465, 0.7171, 0.9284]], "relaxed_in": "r²SCAN", "starting_structure": "a guess, made by putting other elements into another crystal's structure, and relaxing or resizing it with learned potentials"}, "ground_state": {"method": "r²SCAN", "program": "our DFT code", "energy_above_hull_meV_per_atom": 0, "magnetic_order": "none"}, "notes_on_the_results": {"notes": ["VASP then ran HSE06 on two of the defect's structures and on the perfect cell, with the atoms held. Those are the states that were stable in r²SCAN or might become so, and the hybrid hasn't tested any other charge. The valence-band top is the perfect cell's highest level, moved by r²SCAN's step from its k-point to the true top, and the gap of 6.0 eV is HSE06's by our DFT code.", "As the Fermi level rises through the gap, the defect's charge goes from 0 to −1. (0/−1) lies 0.98 eV above the valence-band top and 5.06 eV below the conduction-band bottom. No positive state was found to be stable in the gap (but no starting structure put a second hole into the first one's distortion).", "Counting from the valence-band top, the study from r²SCAN's energies, in the same gap, has (0/−1) at 1.83 eV. That study's energy at a charge of 0 isn't plain r²SCAN's, whose self-interaction tends to spread a carrier. The trapped hole's energy is taken from its orbital, as calculated in the same structure without that carrier.", "At a charge of −1, it has 4 O at 1.76 Å, where Ge had 4 O at 1.75 Å. At a charge of 0, with one unpaired electron and 78% of the atoms' spin on one O, it has 4 O at 1.73 to 1.85 Å, where Ge had 4 O at 1.75 Å.", "With self-interaction taken out, the study in r²SCAN traps a hole 1.83 eV from the valence-band top, at a charge of 0. Methods can differ by half an eV or more on such a carrier, even on one structure.", "HSE06 often makes so wide a gap too narrow, by a few tenths of an eV or, in the widest, by over 2 eV, so levels may lie further from one edge or both than is given, and one just inside the true gap may be missed."]}, "run_times": {"this_property": ["Our DFT code, r²SCAN single point (32 atoms, 36 k-points): 13 s on 16 vCPUs (Intel Xeon).", "Our DFT code, HSE06 single point with band energies (32 atoms, 18 k-points, bands at 1 k-point): 76 s on 16 vCPUs (Intel Xeon).", "Our DFT code, r²SCAN single point with band energies (32 atoms, 60 k-points, bands at 4 k-points): 10 s on 16 vCPUs (Intel Xeon).", "Our DFT code, r²SCAN DFPT Γ-point phonons, permittivity and Born charges with their ground state (32 atoms, 36 k-points, further k-points of its own for the field's response): 1.8 min on 16 vCPUs (AMD EPYC).", "pydefect, finite-size charge corrections, 20 runs: 2 to 3 s each on 4 vCPUs, summing to 43 s.", "Its runs, timed or not, include those on the perfect crystal, and the semilocal search for the defect's structures."]}}